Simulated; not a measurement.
{"property": "core-level binding energies and their shifts (XPS)", "surface": "bare β-Si₃N₄(0001)", "species": "EtSH (ethanethiol), after a reaction on the surface. It is split into C2H5S (bonded to the surface's N and Si) and H (bonded to the surface's Si). Within the adsorbate 1 S–H bond opened.", "structure_from": "r²SCAN+rVV10 in our DFT code relaxed it, after a search with a learned potential. That search was for the whole adsorbate and met this product on the way, so other products may lie lower, and the barrier to it wasn't calculated. In that functional it lies at -3.31 eV from the clean slab and the free adsorbate.", "series": ["Core levels of the products of the adsorption of ethyl compounds, EtX, on bare β-Si₃N₄(0001), changing the head group X", "Core levels of the products of the adsorption of EtSH on β-Si₃N₄(0001), changing how the surface is ended"], "slab": "The slab was cut from the bulk crystal, with five atomic planes. Its lowest layers are held at the bulk's places, and their cut bonds are capped with H. Its top was annealed with the learned potential PET-MAD-S 1.6, and r²SCAN+rVV10 then chose among several forms. Here its cell has 45 Si, 60 N, 24 H, 2 C and S in all, on 1.50 nm², which makes 0.67 of the added species per nm². This is the cleaved face, whose threefold Si and twofold N atoms have states in the gap. The crystal's own narrow channels run straight through the slab, to its held back. The clean face is metastable, as a rearranged form of a slab of 123 atoms lies about 1.5 eV lower in r²SCAN+rVV10.", "definition": "A binding energy is the energy that takes one electron out of that atom's core shell, with the other electrons relaxed and the nuclei held, as in the main line of an X-ray photoelectron spectrum (XPS). It counts from the clean face's vacuum level, with the substrate's own lines held where they are on the clean face, as spectra are aligned in practice. A measured spectrum counts from the sample's Fermi level, and so lies several eV lower, so it's the distances between the lines here, the substrate's included, that compare with one. A shift is this line less the other, so that a positive one is a higher binding energy. Its initial-state part is the change in the depth of the shell's Kohn–Sham level without a hole, and its final-state part is the rest, which is negative where the hole is better screened. Satellites, multiplets and vibrations are left out.", "method": "Plane-wave PAW DFT in VASP 6.6.1, in r²SCAN, HSE06 and PBEsol, all on that one structure, with a cutoff of 450 eV, real-space projectors, Gaussian smearing of 0.05 eV, the Γ point, and the Coulomb kernel cut off across the vacuum. The PAW files are Si_GW, N_GW, H, C and S_GW. Each energy is the difference of two self-consistent total energies, with and without the hole (ΔSCF). The hole is spherical and has no spin, and the rest of the core is frozen. The runs have no spin. The electron leaves the slab. Our own classical correction turns the thin slab, with a hole in every cell, into a thick solid with one hole. It treats the hole as a charge in a layered dielectric (after Komsa and Pasquarello, Phys. Rev. Lett. 110, 095505, 2013), whose permittivity is the slab's own answer to a field in r²SCAN. With a hole the bands' fillings are held, with few or no empty bands, so VASP's warnings of too few bands and of their order are expected. The energy is minimised until a step gains under 3 meV, or for at most 16 steps (twice, if those still gain over 30), in PBEsol from the ground state's orbitals, and then in each other functional from the last one's. That aims at the state which grows out of the ground state, though where the hole pulls an empty level down, electrons can drift into it. Charges are Bader's, from critic2, and count the hole's own. They're only a rough guide to a shift, since a hole makes its atom's basin swell, and the border between two atoms of one element moves easily. So a species' gain of Bader electrons overstates what the hole draws from the slab, most of all where its atom is bonded to the surface. A bond here is a distance within about 0.4 Å of the sum of two covalent radii.", "scale": "The calculation gives only differences, so each functional is made to match one measured line of each element, which no shift depends on: S 2p3/2 at 170.2 eV in H2S gas (as given by Jolly, 1980); C 1s at 290.84 eV in CH4 gas (as given by Wang and Chong, 2025); Si 2p3/2 at 107.1 eV in SiH4 gas (our estimate from the 107.3 eV that Ozaki et al., 2016 give for Si 2p, which we take for the doublet's centre); N 1s at 405.52 eV in NH3 gas (as given by Jana and Herbert, 2023).", "known_errors": "Our lab check was on OH, water and small molecules on oxides, half of them on TiO₂. r²SCAN missed 14 measured shifts between two lines of one element in one sample by 0.30 eV on average, or 11% of their mean size (HSE06 by 0.31 eV and PBEsol by 0.29 eV), and by 1.1 at most, and had the right sign in 14 of the 14 of 0.2 eV or more. It missed 4 distances between lines of unlike elements by 0.34 eV on average, or 0.16% (HSE06 by 0.26 eV and PBEsol by 0.53 eV), and by 0.5 at most. That met our own marks. It had no case like this one, with such a species on this sort of substrate, so these values' errors may be larger. On the molecules by which we chose the PAW files, r²SCAN's shifts differed on average from those of all-electron PySCF, whose whole core relaxes, by 0.29 eV for S (6%; 6 molecules; 0.05 eV in the final-state part alone), 0.05 eV for C (1%; 10 molecules; 0.03 eV in the final-state part alone), 0.18 eV for Si (7%; 6 molecules; 0.11 eV in the final-state part alone) and 0.04 eV for N (1%; 8 molecules; 0.02 eV in the final-state part alone). In tests on a few insulators and semiconductors, a line moved by 0.03 eV on average and 0.16 at most with the holes twice as far apart, at the same coverage (21 holes, in PBEsol); by 0.03 eV on average and 0.10 at most with a thicker slab (9 holes, in PBEsol); by 0.01 eV on average and 0.08 at most with a finer k-mesh (15 holes, in PBEsol); by 0.03 eV on average and 0.13 at most with a cutoff of 600 eV and exact projectors (9 holes, in r²SCAN). Between our thin slabs of one compound, the distance of the substrate's own lines from each other varies by up to about 0.4 eV (0.7 in SrTiO₃). No shift of a surface species from a free molecule was checked against measurements, and such a one also has the error of the face's vacuum level. The lines are for this coverage, and include the field of the species in the other cells. In three PBEsol tests outside metals, a quarter of the coverage moved a line by 0.14 to 0.37 eV, or 14 to 27% of the species' change to the vacuum level. A line also depends on its structure: bonds 0.02 Å shorter moved one molecule's Hf 4f by 0.22 eV.", "substrate": {"about": "Its own lines are of a hole on one atom near the clean slab's middle, which is only 3 Å under its outermost atoms, moved by their initial-state shifts to the mean of that element's atoms there.", "binding_energy_eV": {"Si 2p3/2": {"r²SCAN": 106.81, "HSE06": 106.81, "PBEsol": 106.73}, "N 1s": {"r²SCAN": 402.64, "HSE06": 402.66, "PBEsol": 402.81}}, "standard_deviation_of_those_atoms'_levels_in_r²SCAN_eV": {"Si": 0.15, "N": 0.25}, "electronic_permittivity_in_the_slab's_middle_in_r²SCAN": 4.3, "change_of_the_vacuum_level_from_the_clean_face's_in_r²SCAN_eV": -0.63}, "lines": [{"line": "S 2p3/2", "atom": "S1", "which_is": "S in C2H5S, bonded to C, and to N and Si of the surface", "atoms_like_it_with_itself": 1, "bond_lengths_ang": {"C": [1.82], "surface N": [1.69], "surface Si": [2.36]}, "height_over_the_clean_face's_outermost_heavy_atom_ang": 1.0, "binding_energy_eV": {"r²SCAN": 170.54, "HSE06": 170.63, "PBEsol": 170.51}, "shifts": [{"from": "free EtSH's S bonded to H and C", "eV": {"r²SCAN": 1.37, "HSE06": 1.44, "PBEsol": 1.29}, "initial-state_part_in_r²SCAN_eV": 3.41, "final-state_part_in_r²SCAN_eV": -2.04}], "in_r²SCAN": {"bader_charge_without_and_with_the_hole_e": [0.27, 0.15], "species'_gain_of_bader_electrons_with_the_hole": 0.76, "correction_for_the_hole's_images_already_included_eV": 1.99}}, {"line": "C 1s", "atom": "C2", "which_is": "C in C2H5S, bonded to 2 H, C and S", "atoms_like_it_with_itself": 1, "bond_lengths_ang": {"H": [1.09, 1.1], "C": [1.51], "S": [1.82]}, "height_over_the_clean_face's_outermost_heavy_atom_ang": 1.8, "binding_energy_eV": {"r²SCAN": 290.93, "HSE06": 291.01, "PBEsol": 290.92}, "shifts": [{"from": "free EtSH's C bonded to 2 H, C and S", "eV": {"r²SCAN": -0.61, "HSE06": -0.54, "PBEsol": -0.66}, "initial-state_part_in_r²SCAN_eV": 1.05, "final-state_part_in_r²SCAN_eV": -1.66}], "in_r²SCAN": {"bader_charge_without_and_with_the_hole_e": [-0.16, -1.1], "species'_gain_of_bader_electrons_with_the_hole": 0.35, "correction_for_the_hole's_images_already_included_eV": 2.1}}, {"line": "C 1s", "atom": "C3", "which_is": "C in C2H5S, bonded to 3 H and C", "atoms_like_it_with_itself": 1, "bond_lengths_ang": {"H": [1.09, 1.09, 1.09], "C": [1.51]}, "height_over_the_clean_face's_outermost_heavy_atom_ang": 2.4, "binding_energy_eV": {"r²SCAN": 290.77, "HSE06": 290.79, "PBEsol": 290.73}, "shifts": [{"from": "free EtSH's C bonded to 3 H and C", "eV": {"r²SCAN": -0.13, "HSE06": -0.12, "PBEsol": -0.19}, "initial-state_part_in_r²SCAN_eV": 1.16, "final-state_part_in_r²SCAN_eV": -1.29}], "in_r²SCAN": {"bader_charge_without_and_with_the_hole_e": [-0.03, -1.1], "species'_gain_of_bader_electrons_with_the_hole": 0.2, "correction_for_the_hole's_images_already_included_eV": 2.22}}, {"line": "Si 2p3/2", "atom": "Si4", "which_is": "surface Si bonded to 3 N, and to S of the species", "atoms_like_it_with_itself": 1, "bond_lengths_ang": {"N": [1.62, 1.73, 1.8], "species S": [2.36]}, "height_over_the_clean_face's_outermost_heavy_atom_ang": -0.3, "binding_energy_eV": {"r²SCAN": 106.89, "HSE06": 106.99, "PBEsol": 106.82}, "shifts": [{"from": "the substrate's own line", "eV": {"r²SCAN": 0.08, "HSE06": 0.18, "PBEsol": 0.09}, "initial-state_part_in_r²SCAN_eV": 0.27, "final-state_part_in_r²SCAN_eV": -0.19}], "in_r²SCAN": {"bader_charge_without_and_with_the_hole_e": [2.92, 2.57], "correction_for_the_hole's_images_already_included_eV": 1.87}}, {"line": "N 1s", "atom": "N5", "which_is": "surface N bonded to 2 Si, and to S of the species", "atoms_like_it_with_itself": 1, "bond_lengths_ang": {"Si": [1.77, 1.77], "species S": [1.69]}, "height_over_the_clean_face's_outermost_heavy_atom_ang": -0.2, "binding_energy_eV": {"r²SCAN": 404.28, "HSE06": 404.31, "PBEsol": 404.38}, "shifts": [{"from": "the substrate's own line", "eV": {"r²SCAN": 1.64, "HSE06": 1.65, "PBEsol": 1.57}, "initial-state_part_in_r²SCAN_eV": 1.64, "final-state_part_in_r²SCAN_eV": 0.0}], "in_r²SCAN": {"bader_charge_without_and_with_the_hole_e": [-1.89, -1.52], "correction_for_the_hole's_images_already_included_eV": 1.92}}, {"line": "Si 2p3/2", "atom": "Si6", "which_is": "surface Si bonded to H and 3 N", "atoms_like_it_with_itself": 1, "bond_lengths_ang": {"H": [1.46], "N": [1.73, 1.77, 1.79]}, "height_over_the_clean_face's_outermost_heavy_atom_ang": -0.2, "binding_energy_eV": {"r²SCAN": 107.31, "HSE06": 107.34, "PBEsol": 107.22}, "shifts": [{"from": "the substrate's own line", "eV": {"r²SCAN": 0.5, "HSE06": 0.53, "PBEsol": 0.49}, "initial-state_part_in_r²SCAN_eV": 0.4, "final-state_part_in_r²SCAN_eV": 0.1}], "in_r²SCAN": {"bader_charge_without_and_with_the_hole_e": [2.95, 2.65], "correction_for_the_hole's_images_already_included_eV": 1.88}}], "agreement_of_the_functionals": {"shifts_whose_sign_they_agree_on": 5, "shifts_whose_sign_they_disagree_on": 0, "other_shifts_within_0.1_eV_of_zero_in_one_or_more": 1, "their_mean_span": "0.09 eV, or 13% of the shifts' mean size"}, "clean_face's_top_atoms'_binding_energies_in_r²SCAN_eV": ["N bonded to 3 Si, 0.0 Å deep: 404.16", "Si bonded to 3 N, 0.5 Å deep: 107.24", "N bonded to 2 Si, 0.2 Å deep: 401.74", "Si bonded to 4 N, 1.6 Å deep: 106.64", "N bonded to 3 Si, 1.7 Å deep: 402.12", "N bonded to 3 Si, 1.7 Å deep: 402.98"], "structure": {"about": "In Å, with z along the outward normal. The atoms with lines are numbered, and the rest of the species and the slab's nearest atoms follow.", "cell_ang": [[13.158, 0.0, 0.0], [-6.579, 11.395, 0.0], [0.0, 0.0, 21.0]], "atoms": ["S1 0.00 0.00 0.00", "C2 -0.72 -1.44 0.84", "C3 -2.11 -1.12 1.36", "Si4 1.88 -0.54 -1.32", "N5 -1.06 0.39 -1.25", "Si6 -1.87 1.96 -1.19", "H -2.47 -1.95 1.97", "H -2.12 -0.21 1.97", "H -2.81 -1.01 0.53", "H -0.01 -1.63 1.65", "H -0.70 -2.29 0.16", "H -1.41 2.65 0.01", "N 2.82 0.77 -1.25", "N 0.93 -0.75 -2.75", "N -1.50 2.72 -2.69", "Si -0.78 -0.54 -2.74", "N -3.64 1.69 -1.04", "N 2.83 -2.04 -0.99", "N 0.44 -3.54 -1.22", "N -3.68 -3.06 -1.21", "Si 1.89 -0.67 -4.18", "Si 3.38 1.51 -2.62", "N -1.49 -2.09 -2.64", "Si -4.47 3.15 -1.48", "N -1.25 0.34 -4.15", "Si 2.03 -3.49 -1.47", "Si -1.95 1.93 -4.16", "Si -0.46 4.14 -2.64", "Si -4.52 0.30 -1.50", "Si 4.49 -2.07 -1.48", "Si -0.46 -3.50 -2.64", "N -3.67 4.51 -1.23", "N 0.49 4.15 -1.24", "N 2.87 0.74 -4.16", "N -3.80 -0.63 -2.72"]}, "run_times": ["the ground state of a slab in VASP, in PBEsol and then r²SCAN and then HSE06, with its answer to a field (132 atoms): 1,243 s on 16 vCPUs (Intel Xeon).", "a core hole of a slab in VASP, in PBEsol and then r²SCAN and then HSE06, 6 runs (132 atoms): 575 to 941 s each on 16 vCPUs (AMD EPYC, Intel Xeon)."]}